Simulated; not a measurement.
{"material": "amorphous SiO₂/largely crystalline HfO₂ with an oxide layer of 50% Mg and 50% W, at 3.6×10¹⁴ cations/cm²", "family": "thinner and thicker dipole layers between amorphous silica and largely crystalline hafnia", "design": {"dopant": "Mg", "codopant": "W", "share": 50, "cations": 4}, "added_cations_1e14_per_cm2": {"Mg": 1.81, "W": 1.81}, "method": "Learned potentials made this structure. NEP89 quenched the two films, and PET-MAD relaxed them, and then, with every mass set to 25 u, melted the middle of the stack at 5000 K, held it at 3200 K for 4.5 ps, cooled it to 1400 K in 9 ps and then to 100 K, and relaxed it. r²SCAN at 500 eV (PAW, Γ point, dipole correction) then relaxed it for up to 12 steps, towards 0.12 eV/Å. Atoms tagged 0 stayed where the potentials put them, and those tagged 2 moved as one body. The undoped stacks' and crystalline oxides' values were calculated beforehand in the DFT code, with the same PAW files. A threshold shift is the vacuum step of a blank, which is the same stack with a layer of HfO₂, less this stack's. The blank's layer has as many cations as this one. What HSE06 adds to the blank is taken from a blank with eight. No cell was tested for whether bonds still join the silica to the hafnia.", "check_against_measurements": "At this dose the method failed its check. With La, Al and Y, mean shifts from the blank were 0.165 V off, where predicting no shift gives 0.166, though the three came out in the measured order. From the stack with no layer, which wasn't the check's zero, they were 0.05 V off. The measured values were interpolated or scaled from other doses, and the other elements and quantities are unchecked at this one. Measured with Mg alone, in other stacks: −0.2 V (Ritzenthaler et al., ICICDT 2015) and −0.5 V (Sato et al., VLSI Symposium 2008), both at unknown doses. No measured shift was compared for W.", "limits": "There is no silicon channel, gate metal or fixed charge, and the layer was put at the interface by hand. The potentials have no explicit long-range electrostatics. PET-MAD's energies favour large dipoles more than r²SCAN's do, so it probably exaggerates differences between layers. The slab's free faces can set its gap. The melt's height is fixed by an assumed volume for each oxide, which the added thickness mostly repeats.", "note": "This is one small glass. Its step scatters from glass to glass by 0.6 to 1.2 V, depending on the layer, so only the mean of many is a prediction. A state's shares are as the DFT code divides it among the atoms, and another division would give other shares.", "zero_of_the_shifts": "The blank only adds HfO₂ to HfO₂, which should shift nothing, yet its vacuum step lies 0.21 ± 0.05 V from that of the stack with no layer, for an unknown cause. So the zero of these shifts is unsure by about that much, and those from the blank were mostly more negative than the measured ones.", "threshold_shift_of_all_cells_V": {"mean": -0.209, "standard_error": 0.069, "cells": 128, "mean_from_the_stack_with_no_layer": 0.004}, "r2SCAN": {"vacuum_step_hafnia_less_silica_eV": -1.399, "slab_gap_eV": 3.338, "highest_filled_state_shares": {"Si": 0.01, "O": 0.94, "Hf": 0.05, "Mg": 0.0, "W": 0.0}, "lowest_empty_state_shares": {"Si": 0.01, "O": 0.4, "Hf": 0.08, "Mg": 0.0, "W": 0.52}, "threshold_shift_V": -0.537, "largest_force_left_eV_per_angstrom": 0.063, "dopants": {"Mg": {"effective_coordination_number": 3.84, "oxygen_bond_angstrom": 2.031, "share_of_its_oxygens_on_Si": 0.5, "share_of_its_oxygens_on_Hf": 0.75}, "W": {"effective_coordination_number": 4.04, "oxygen_bond_angstrom": 1.803, "share_of_its_oxygens_on_Si": 0.22, "share_of_its_oxygens_on_Hf": 0.78}}, "Si_O_Si_bridges": 42, "oxygens_on_one_Si": 12, "O_O_bonds": 0}, "structure_from_the_learned_potentials": {"cell_angstrom": [10.5, 10.5, 28.0], "elements": "Si O O O O Si Si O O O Si O Si O O Si Si O Si Si O O O O O O O Si O O Si O O O O O O O Si O Si Si O O Si O Si O O O O Si O O O O Si O O O Si O O Si O O Si O O Si Si Si O Hf Hf O O O O O O O O Hf O Hf O O O O O Hf O Hf O Hf O O O O O Hf Hf O O Hf Hf O O O O O Hf Hf O O O O Hf Hf O O O O Hf Hf O O O O Hf Hf O O Hf Hf O Hf Hf O O O Hf O O O O Mg O O O W O Mg O W", "tags": "000001011011011100101010101100101100001101100101011011011110000110100100221222121111112221212121122121112212111222111122122112111222222112212211111111111111", "positions_angstrom": [[2.89, 8.423, 5.844], [7.888, 6.806, 6.192], [8.286, 2.009, 7.17], [9.665, 8.575, 5.696], [4.387, 8.602, 5.268], [9.358, 3.235, 11.819], [6.776, 9.222, 8.725], [4.168, 3.45, 9.779], [10.468, 4.2, 12.572], [8.072, 8.752, 7.861], [4.325, 9.269, 12.836], [9.048, 3.799, 10.307], [1.938, 3.24, 6.911], [6.945, 0.013, 9.684], [9.585, 2.329, 15.369], [9.182, 5.364, 9.955], [1.843, 8.073, 8.385], [3.144, 2.26, 6.431], [7.808, 7.618, 10.964], [1.388, 6.0, 6.385], [5.992, 2.036, 10.664], [4.971, 0.527, 5.678], [0.6, 8.288, 12.493], [1.742, 9.541, 5.486], [8.058, 3.303, 12.778], [8.966, 5.626, 8.38], [7.962, 6.013, 10.8], [0.421, 2.25, 16.229], [0.643, 9.047, 7.844], [0.4, 2.81, 6.606], [0.422, 1.166, 10.201], [2.182, 4.626, 6.148], [2.45, 8.706, 15.796], [1.983, 5.982, 12.722], [7.006, 9.18, 5.433], [5.868, 2.868, 6.123], [1.496, 6.551, 7.917], [10.315, 5.756, 6.088], [0.355, 8.6, 10.933], [6.667, 8.057, 9.868], [8.16, 8.385, 6.267], [6.202, 0.441, 11.062], [7.01, 0.485, 12.463], [10.125, 0.452, 6.216], [8.85, 5.644, 6.757], [1.98, 1.688, 10.242], [0.329, 9.528, 6.306], [1.642, 8.066, 9.993], [4.987, 1.571, 8.182], [10.037, 1.832, 11.399], [9.284, 8.226, 10.581], [9.874, 1.693, 7.188], [0.453, 10.157, 10.632], [5.6, 9.492, 13.977], [2.157, 7.042, 5.408], [7.348, 7.902, 12.484], [3.617, 6.081, 13.05], [2.08, 4.147, 11.029], [3.611, 5.576, 14.651], [5.635, 9.435, 7.598], [4.702, 1.822, 6.59], [6.578, 3.609, 8.484], [3.113, 8.473, 7.461], [1.037, 5.11, 11.744], [4.627, 5.254, 12.183], [1.97, 3.516, 8.496], [2.586, 3.157, 9.914], [10.328, 1.296, 8.672], [8.047, 4.34, 6.292], [5.474, 2.681, 9.26], [7.188, 3.207, 7.014], [5.518, 9.542, 5.985], [3.559, 2.151, 20.904], [0.058, 0.68, 22.297], [0.594, 8.444, 14.454], [7.054, 2.15, 20.909], [5.303, 4.638, 22.674], [5.309, 7.079, 22.725], [8.7, 9.239, 18.972], [5.31, 9.887, 22.67], [1.673, 8.786, 18.983], [4.716, 1.004, 15.496], [5.371, 5.62, 17.947], [0.102, 9.985, 18.511], [7.212, 1.543, 14.956], [9.373, 6.758, 16.558], [0.055, 4.678, 20.717], [0.053, 7.402, 20.912], [0.064, 9.929, 20.713], [6.322, 0.676, 18.125], [1.811, 9.884, 22.668], [1.781, 7.612, 17.317], [3.556, 4.679, 20.718], [3.707, 4.616, 18.591], [0.056, 2.153, 20.911], [7.078, 4.624, 18.508], [2.799, 5.917, 17.39], [3.557, 7.399, 20.914], [8.804, 4.638, 22.672], [3.286, 10.292, 13.487], [7.061, 7.398, 20.906], [2.603, 0.249, 15.374], [7.148, 8.164, 14.425], [8.833, 3.556, 19.038], [1.811, 1.826, 22.72], [3.559, 0.68, 22.295], [4.677, 1.781, 17.411], [8.802, 7.082, 22.732], [6.222, 4.23, 14.354], [8.926, 5.256, 15.409], [8.107, 6.185, 17.988], [3.563, 9.924, 20.714], [7.057, 5.932, 22.301], [8.805, 3.268, 21.199], [1.898, 3.642, 19.111], [0.232, 6.291, 18.101], [10.442, 8.678, 17.031], [0.617, 3.817, 16.771], [7.056, 0.682, 22.3], [8.806, 8.518, 21.196], [0.732, 10.308, 14.757], [1.804, 4.634, 22.673], [8.81, 9.891, 22.665], [3.944, 3.599, 16.781], [0.109, 4.413, 18.619], [1.806, 8.515, 21.196], [9.09, 8.049, 14.861], [0.241, 1.186, 17.505], [6.232, 6.778, 15.302], [5.304, 1.831, 22.727], [5.306, 3.27, 21.199], [5.31, 8.516, 21.198], [1.8, 7.076, 22.726], [7.057, 9.928, 20.716], [0.052, 5.93, 22.302], [5.291, 5.098, 15.816], [5.076, 2.222, 13.1], [1.807, 3.268, 21.197], [3.554, 5.93, 22.304], [0.829, 6.657, 15.61], [8.804, 1.831, 22.726], [7.058, 4.676, 20.718], [8.092, 3.568, 14.943], [6.865, 3.741, 16.721], [4.922, 9.947, 11.438], [3.166, 0.665, 17.429], [7.155, 9.022, 16.654], [1.986, 4.934, 15.73], [3.942, 7.718, 12.886], [1.807, 2.094, 15.416], [5.223, 3.205, 19.044], [5.885, 0.983, 14.006], [5.593, 8.548, 18.955], [5.967, 3.918, 12.446], [0.124, 5.855, 10.595], [6.927, 9.513, 18.346]]}, "structure_after_r2SCAN": {"cell_angstrom": [10.5, 10.5, 28.0], "elements": "Si O O O O Si Si O O O Si O Si O O Si Si O Si Si O O O O O O O Si O O Si O O O O O O O Si O Si Si O O Si O Si O O O O Si O O O O Si O O O Si O O Si O O Si O O Si Si Si O Hf Hf O O O O O O O O Hf O Hf O O O O O Hf O Hf O Hf O O O O O Hf Hf O O Hf Hf O O O O O Hf Hf O O O O Hf Hf O O O O Hf Hf O O O O Hf Hf O O Hf Hf O Hf Hf O O O Hf O O O O Mg O O O W O Mg O W", "tags": "000001011011011100101010101100101100001101100101011011011110000110100100221222121111112221212121122121112212111222111122122112111222222112212211111111111111", "positions_angstrom": [[2.89, 8.423, 5.844], [7.888, 6.806, 6.192], [8.286, 2.009, 7.17], [9.665, 8.575, 5.696], [4.387, 8.602, 5.268], [9.454, 3.308, 11.783], [6.776, 9.222, 8.725], [4.187, 3.43, 9.805], [10.553, 4.291, 12.534], [8.072, 8.752, 7.861], [4.371, 9.559, 12.747], [9.169, 3.84, 10.26], [1.938, 3.24, 6.911], [7.088, 0.006, 9.653], [9.716, 2.698, 15.135], [9.222, 5.411, 9.945], [1.843, 8.073, 8.385], [3.144, 2.26, 6.431], [7.811, 7.645, 10.934], [1.388, 6.0, 6.385], [6.134, 2.079, 10.574], [4.971, 0.527, 5.678], [0.613, 8.4, 12.45], [1.742, 9.541, 5.486], [8.123, 3.482, 12.672], [8.966, 5.626, 8.38], [7.98, 6.023, 10.816], [0.563, 2.652, 15.978], [0.643, 9.047, 7.844], [0.4, 2.81, 6.606], [0.432, 1.196, 10.192], [2.182, 4.626, 6.148], [2.559, 9.128, 15.588], [2.064, 6.128, 12.591], [7.006, 9.18, 5.433], [5.868, 2.868, 6.123], [1.496, 6.551, 7.917], [10.315, 5.756, 6.088], [0.351, 8.632, 10.886], [6.649, 8.048, 9.85], [8.16, 8.385, 6.267], [6.357, 0.525, 10.996], [7.148, 0.628, 12.41], [10.125, 0.452, 6.216], [8.85, 5.644, 6.757], [1.994, 1.7, 10.246], [0.329, 9.528, 6.306], [1.66, 8.096, 9.989], [4.987, 1.571, 8.182], [10.086, 1.875, 11.412], [9.289, 8.224, 10.528], [9.874, 1.693, 7.188], [0.419, 10.182, 10.582], [5.612, 9.798, 13.898], [2.157, 7.042, 5.408], [7.364, 8.03, 12.427], [3.69, 6.377, 12.864], [2.115, 4.199, 10.99], [3.758, 5.899, 14.461], [5.635, 9.435, 7.598], [4.702, 1.822, 6.59], [6.578, 3.609, 8.484], [3.113, 8.473, 7.461], [1.104, 5.204, 11.686], [4.727, 5.621, 11.962], [1.97, 3.516, 8.496], [2.6, 3.163, 9.91], [10.328, 1.296, 8.672], [8.047, 4.34, 6.292], [5.482, 2.687, 9.241], [7.188, 3.207, 7.014], [5.518, 9.542, 5.985], [3.735, 2.572, 20.67], [0.234, 1.101, 22.063], [0.662, 8.857, 14.355], [7.23, 2.571, 20.674], [5.479, 5.059, 22.44], [5.485, 7.5, 22.491], [8.868, 9.676, 18.726], [5.486, 10.308, 22.436], [1.841, 9.18, 18.753], [4.808, 1.382, 15.312], [5.541, 5.999, 17.77], [0.285, 10.386, 18.267], [7.316, 1.883, 14.845], [9.522, 7.111, 16.354], [0.231, 5.099, 20.483], [0.229, 7.823, 20.678], [0.239, 10.35, 20.479], [6.448, 1.128, 17.956], [1.987, 10.305, 22.434], [1.95, 7.988, 17.107], [3.732, 5.1, 20.484], [3.865, 5.018, 18.372], [0.232, 2.574, 20.677], [7.235, 4.985, 18.3], [2.995, 6.312, 17.14], [3.732, 7.82, 20.68], [8.98, 5.059, 22.438], [3.358, 10.664, 13.286], [7.237, 7.818, 20.672], [2.694, 0.662, 15.16], [7.225, 8.547, 14.322], [9.001, 3.928, 18.816], [1.986, 2.247, 22.486], [3.735, 1.101, 22.061], [4.771, 2.158, 17.22], [8.978, 7.503, 22.498], [6.388, 4.7, 14.145], [9.07, 5.62, 15.202], [8.298, 6.529, 17.808], [3.738, 10.345, 20.479], [7.233, 6.353, 22.067], [8.981, 3.689, 20.965], [2.058, 4.045, 18.881], [0.42, 6.675, 17.89], [10.617, 9.072, 16.796], [0.735, 4.209, 16.544], [7.231, 1.103, 22.066], [8.982, 8.939, 20.962], [0.834, 10.744, 14.535], [1.98, 5.055, 22.439], [8.986, 10.312, 22.431], [4.088, 3.978, 16.58], [0.266, 4.804, 18.399], [1.982, 8.936, 20.962], [9.168, 8.438, 14.746], [0.41, 1.578, 17.246], [6.366, 7.181, 15.258], [5.48, 2.252, 22.493], [5.481, 3.691, 20.965], [5.485, 8.937, 20.964], [1.976, 7.498, 22.492], [7.233, 10.349, 20.482], [0.228, 6.351, 22.068], [5.421, 5.473, 15.633], [5.292, 2.584, 12.938], [1.983, 3.689, 20.963], [3.729, 6.351, 22.07], [0.973, 7.038, 15.419], [8.98, 2.252, 22.492], [7.234, 5.096, 20.484], [8.207, 3.931, 14.776], [7.001, 4.11, 16.51], [5.036, 10.113, 11.34], [3.242, 1.07, 17.233], [7.254, 9.513, 16.44], [2.113, 5.304, 15.494], [3.902, 8.031, 12.777], [1.953, 2.539, 15.158], [5.376, 3.605, 18.829], [6.017, 1.315, 13.862], [5.766, 8.972, 18.739], [6.135, 4.351, 12.269], [0.156, 5.938, 10.561], [7.082, 9.97, 18.143]]}, "run_times": ["melt and quench of 2 cells with the learned potential PET-MAD, 64 runs (156 atoms): 2,168 to 6,032 s each on 4 vCPUs (AMD EPYC, Intel Xeon).", "r²SCAN relaxation, 128 runs (156 atoms): 76 to 901 s each on 16 vCPUs (AMD EPYC, Intel Xeon).", "HSE06 single point, 4 runs (156 atoms): 387 to 695 s each on 16 vCPUs (AMD EPYC)."]}